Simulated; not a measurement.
{"formula": "K3La2TbSe6", "space_group": "C2/m", "property": "refractive index and optical absorption", "method": {"name": "r²SCAN+rVV10 by independent particles, moved to HSE06's gap, without excitons, local fields, phonons or spin–orbit coupling", "program": "our DFT code", "known_error": "We have no test with 4f electrons held in the core, and in our tests on 54 other crystals with direct gaps over 1.2 eV, it missed the refractive index measured below the gap by 3% on average."}, "notes": ["The 4f electrons of Tb are held in the core, so every transition from or to them is missing, and the real crystal can absorb light below these onsets. r²SCAN+rVV10 misplaces the f levels of La, so the transitions from or to them are unreliable.", "The onsets share the error of HSE06's gap. In our tests on six semiconductors with 4f electrons in the core, HSE06's gap was narrower than the measured one, mostly an edge of absorption, by 0.35 eV on average and by up to 0.6.", "Coordinates of k are in the reciprocal axes of the conventional cell.", "The remaining notes are on the crystal's structure and ground state.", "Tb is calculated as trivalent, with its 4f electrons held in the core, so their moment and levels are left out. Its PAW file is pslibrary's, regenerated with an added f projector that was set by agreement with VASP.", "The gap in r²SCAN+rVV10 is usually too narrow, but the 4f levels that are left out, above all Pr's and Tb's, can really lie inside a wide gap, and make the real one narrower still."], "structure": {"cell": {"a": 7.515, "b": 13.019, "c": 7.952, "beta": 108.39}, "sites": [["K", "2a", 0, 0, 0], ["K", "4g", 0, 0.3318, 0], ["La", "4h", 0, 0.1664, 0.5], ["Tb", "2d", 0, 0.5, 0.5], ["Se", "4i", 0.249, 0, 0.7133], ["Se", "8j", 0.2321, 0.3388, 0.7131]], "relaxed_in": "r²SCAN+rVV10", "starting_structure": "a calculated one from the Alexandria database"}, "values": {"refractive_index_at_long_wavelengths": 2.26, "electronic_permittivity": 5.09, "refractive_index_at_589_nm": 2.4, "refractive_index_at_589_nm_by_polarisation": {"perpendicular to the ab plane": 2.28, "along b": 2.46, "along a": 2.46}, "birefringence_at_long_wavelengths": 0.129, "birefringence_at_589_nm": 0.173, "abbe_number": 11, "onset_of_direct_absorption_at_1_per_μm_eV": 3.36, "onset_above_band_gap_eV": 0.46, "onset_of_direct_absorption_at_10_per_μm_eV": 3.49, "direct_absorption_at_589_nm_per_μm": 0, "efficiency_of_an_ideal_solar_cell_0.5_μm_thick_by_direct_absorption_percent": 1.7}, "ground_state": {"method": "r²SCAN+rVV10", "program": "our DFT code", "energy_above_hull_meV_per_atom": 5, "magnetic_order_without_4f_moments": "none"}, "notes_on_the_results": {"notes": ["Every transition is moved up by 0.47 eV, which makes the least direct gap 3.21 eV, as in HSE06. The band gap in HSE06 is 2.90 eV, and without phonons nothing is absorbed between the two.", "The transition across r²SCAN+rVV10's least direct gap, at the zone-boundary point k = (0.5, 0.5, −0.5), is forbidden or nearly so: its Kane energy 2|p|²/m is under 0.01 eV. The first transition at that point whose mean Kane energy is 1 eV or more lies 0.16 eV higher.", "Some polarisation reaches 1 per μm at 3.35 eV, and at 3.44 eV all of them do, a spread of 0.09 eV. The first polarisation lies at 8° from a and the last nearly perpendicular to the ab plane, 80° apart.", "Up to 10 eV, the mean ε₂, smoothed by 0.1 eV, has peaks of 6.7 at 4.0 eV, 5.6 at 4.6 eV, 8.2 at 6.9 eV and 7.6 at 7.5 eV.", "Sunlight (AM1.5G) offers 2.5 mA/cm² above the band gap of 2.90 eV, of which a film 500 nm thick on a mirror, with no reflection at its front, absorbs 0.7 by direct transitions. With only the radiative loss of a perfect absorber with that gap, a film's efficiency would be 1.7%. With so indirect a gap a real film also absorbs with a phonon's help, as silicon does, and could be far more efficient."]}, "run_times": {"this_property": ["Our DFT code, HSE06 single point with band energies (12 atoms, 3×3×3 k-mesh, bands at 5 k-points): 2.2 min on 16 vCPUs (Intel Xeon).", "Our DFT code, r²SCAN+rVV10 single point with independent-particle optics (12 atoms, 45 k-points, 172 bands, k·p interpolation between the k-points): 64 s on 4 vCPUs (AMD EPYC).", "Our DFT code, r²SCAN+rVV10 single point with independent-particle optics (12 atoms, 45 k-points, 1 k-point for the optics, 57 empty bands): 23 s on 4 vCPUs (AMD EPYC).", "Together these used 42 vCPU-minutes."]}}